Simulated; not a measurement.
{"formula": "Ba5Ga6H2", "space_group": "P-3c1", "property": "band gap", "method": {"name": "HSE06, without phonons or spin–orbit coupling, but for the values that name the coupling", "program": "dft", "known_error": "In our tests on 27 semiconductors to which it gave under 1 eV, HSE06 missed the measured gap by 0.2 eV on average."}, "notes": ["HSE06's band edges were sought on its k-mesh, at points where the ground state's bands lie at or near their edges, and where its own levels pointed to a narrower gap. So a place that symmetry doesn't fix is usually taken from those bands, and is only rough.", "Coordinates of k are in the reciprocal axes of the conventional cell."], "values": {"band_gap_eV": 0.78, "gap_type": "indirect", "valence_top_at": "Γ", "conduction_bottom_at": "near k = (0.24, 0, 0)", "least_direct_gap_eV": 0.96, "least_direct_gap_at": "near k = (0.14, 0, 0)", "band_gap_with_spin_orbit_eV": 0.78}, "structure": {"cell": {"a": 7.78, "c": 14.472}, "sites": [["Ba", "4d", "1/3", "2/3", 0.018], ["Ba", "6f", 0.3528, 0, 0.25], ["Ga", "12g", 0.0167, 0.2066, 0.9237], ["H", "4d", "1/3", "2/3", 0.2034]], "relaxed_in": "r²SCAN", "starting_structure": "a calculated one from the Materials Project"}, "ground_state": {"method": "r²SCAN", "program": "dft", "energy_above_hull_meV_per_atom": 0, "band_gap_eV": 0.62, "magnetic_order": "none"}, "notes_on_the_results": {"notes": ["At their nearest, the two edges' k-points lie 0.22 Å⁻¹ apart.", "Spin–orbit coupling doesn't change the gap in r²SCAN on this structure, and so is taken not to change HSE06's.", "The remaining notes are on the crystal's structure and ground state.", "The crystal's relaxation began in space group P3c1 with 26 atoms in the primitive cell, and ended within 0.03 Å of the higher symmetry of space group P-3c1."]}, "run_times": {"this_property": ["HSE06 single point with band energies (26 atoms, 36 k-points, bands at 6 k-points): 85 s on 32 vCPUs (AMD EPYC).", "r²SCAN+SOC single point with band energies (26 atoms, 36 k-points, with a search for the band edges over many further k-points): 38 s on 16 vCPUs (AMD EPYC).", "Together these used 55 vCPU-minutes.", "Of these, the runs added for a study of the band edges with spin–orbit coupling (methods run: r²SCAN+SOC) used 10 vCPU-minutes.", "A calculation may also rest on runs that weren't added for it."]}}